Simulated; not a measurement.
{"formula": "CoRu3", "space_group": "P6_3/mmc", "property": "phonon-limited electrical resistivity", "method": {"name": "An attempt at harmonic phonons and their coupling to each spin's electrons by linear response in PBEsol, without spin–orbit coupling", "program": "dft", "known_error": "It leaves out magnons and disorder of the spins, and in our tests it gave 0.24 to 0.79 times the measured resistivities of seven magnets that are ordered at 300 K, and Fe's current a polarisation of 21%, against 77% measured in a film (arXiv:2412.20531)."}, "notes": ["It's in PBEsol since we don't run r²SCAN's linear response on magnets.", "The remaining notes are on the crystal's structure and ground state.", "r²SCAN puts the magnetic metals Cr, Fe and Co too low in energy beside many of their compounds, so one that has been made can seem unstable, most of all where that element is among its competing phases.", "r²SCAN can give a metal moments that are too large, or that the real one lacks, and can choose the wrong order."], "values": {"resistivity_300K_microohm_cm": null}, "structure": {"cell": {"a": 5.31, "c": 4.185}, "sites": [["Co", "2c", "1/3", "2/3", 0.25], ["Ru", "6h", 0.8295, 0.659, 0.25]], "relaxed_in": "r²SCAN", "starting_structure": "a calculated one from the Open Quantum Materials Database"}, "ground_state": {"method": "r²SCAN", "program": "dft", "energy_above_hull_meV_per_atom": 128, "magnetic_order": "antiferromagnetic"}, "notes_on_the_results": {"notes": ["No value is given. PBEsol loses its moments, so the response would be of another state than the ground state's. Either state may be the real one."]}, "run_times": {"this_property": ["PBEsol single point, 2 runs (16 atoms): 8 s (48 k-points, spin-polarised) and 56 s (432 k-points) on 4 vCPUs.", "PBEsol single point (16 atoms, 432 k-points, spin-polarised): 23 s on 16 vCPUs (Intel Xeon).", "PBEsol relaxation (16 atoms, 180 k-points, 6 steps): 12 s on 16 vCPUs (Intel Xeon).", "Together these used 14 vCPU-minutes."]}}